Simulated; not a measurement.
{"formula": "Cu3NiO(PO4)2", "space_group": "P2_1/c", "property": "altermagnetism and spin splitting", "method": {"name": "r²SCAN+U (U = 3 eV on Cu and 2.4 eV on Ni)", "program": "dft", "known_error": "Its classing of a given order agreed with a second analysis for all 137 antiferromagnets in our tests, and r²SCAN overstated the largest splitting by 40% in the one metal that we set against photoemission (Yang et al., arXiv:2405.12575)."}, "notes": ["In the calculated order, spins are parallel out to 2.89 Å, and opposed in all of the Cu1–Cu2 pairs at 2.97 Å and in none of the Cu1–Cu1 pairs at 3.02 Å. An element's sites are numbered as they come in the structure. The real crystal's pattern can be another.", "A mean splitting is over a k-mesh with points where symmetry allows no splitting, which in our tests made it typically 5% too low, and can hide most of a small one.", "The remaining notes are on the crystal's structure and ground state.", "In our tests on ten oxides and oxychlorides of divalent Cu, the gap in r²SCAN with a U missed measured ones by 0.4 eV on average, and was from 1.0 too narrow to 0.4 too wide.", "r²SCAN+U can choose the wrong magnetic order, or give one to a crystal that really has none.", "Where Cu is beyond divalent, the gap and the moments can be false: r²SCAN with a U gave both to LaCuO₃, whose films are paramagnetic metals (Wang et al., arXiv:2504.07369, 2025)."], "structure": {"cell": {"a": 8.214, "b": 9.865, "c": 9.761, "beta": 126.38}, "sites": [["Cu", "4e", 0.0761, 0.0521, 0.4017], ["Cu", "4e", 0.2593, 0.1891, 0.2522], ["Cu", "4e", 0.4222, 0.6072, 0.875], ["Ni", "4e", 0.2691, 0.6446, 0.5018], ["P", "4e", 0.0319, 0.1569, 0.864], ["P", "4e", 0.3887, 0.5989, 0.2465], ["O", "4e", 0.0038, 0.752, 0.2832], ["O", "4e", 0.1088, 0.019, 0.8521], ["O", "4e", 0.1642, 0.5629, 0.108], ["O", "4e", 0.1662, 0.6351, 0.6543], ["O", "4e", 0.1781, 0.2354, 0.0292], ["O", "4e", 0.3195, 0.062, 0.4214], ["O", "4e", 0.4146, 0.6779, 0.3942], ["O", "4e", 0.4501, 0.6923, 0.155], ["O", "4e", 0.4864, 0.53, 0.6974]], "relaxed_in": "r²SCAN+U (U = 3 eV on Cu and 2.4 eV on Ni)", "starting_structure": "a calculated one from the Materials Project"}, "values": {"is_altermagnet": true, "largest_spin_moment_within_a_sphere_μB": 1.73, "wave_type": "d", "mean_splitting_in_the_top_1_eV_of_filled_states_eV": 0.013, "mean_splitting_in_the_bottom_1_eV_of_empty_states_eV": 0.002, "largest_splitting_in_those_filled_states_eV": 0.101, "is_clearly_below_other_sorts_of_order": true, "best_other_order_less_best_altermagnet_meV_per_magnetic_atom": 0.6}, "ground_state": {"method": "r²SCAN+U", "program": "dft", "energy_above_hull_meV_per_atom": 0, "magnetic_order": "antiferromagnetic"}, "notes_on_the_results": {"notes": ["It is an altermagnet, of d-wave type. No translation or inversion takes one spin's atoms to the other's, but a twofold screw rotation does. So the two spins' bands are split, with a sign that changes across two surfaces through Γ. Of the orders that were searched, the best that isn't an altermagnet lies 1.7 meV per Cu or Ni atom higher. That compares the best order of each sort on the structure and k-points of the search's rougher runs, and so leaves out what each gains by relaxing. An order that alternates from cell to cell is no altermagnet. For each of the 7 distinct ways to double the cell, the one that is most like this order was also run, with no atom moved from this order's own relaxed structure. The lowest of those, which alternates across the (011) planes, lies 0.6 meV per Cu or Ni atom higher. The energy that is given for the best other order counts the lowest of the doubled cells too.", "The splittings leave out spin–orbit coupling, and are between each band and the same band of the other spin at its k-point. The largest splitting found in the top 1 eV of the filled states is 0.10 eV, between −0.24 and −0.14 eV from the valence top, at a point near k = (0.2, 0.17, 0.17). Bands are paired in order of energy, which understates a splitting where they cross. Here k is in the reciprocal axes of the conventional cell."]}, "run_times": {"this_property": ["r²SCAN+U single point, 8 runs (spin-polarised): from 2.1 min (60 atoms, 48 k-points) to 7.8 min (120 atoms, 24 k-points) on 16 vCPUs (AMD EPYC), summing to 44 min."]}}